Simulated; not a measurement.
{"formula": "Ta2O5", "space_group": "Pmma", "property": "surface energy and band edges", "of": {"face": "(2 0 3)", "termination": "2 O, with TaO2 at 0.17 Å beneath it as cut"}, "method": {"name": "r²SCAN on a slab, with HSE06 for the band edges that are marked so", "program": "dft", "known_error": "In our tests on ten faces, ionisation energies were on average 0.4 eV off in HSE06 and 0.8 in r²SCAN, and up to 1.1 and 1.7 too low (MgO), and seven faces' affinities 0.3 and 0.4 eV off on average, and up to 0.9 and 1.2; the surface energy is untested."}, "notes": ["The band edges are the crystal's own, and leave out the face's states in the gap.", "The cut breaks 12.4 Ta–O (1.92 to 2.50 Å) bonds per nm², for the two new faces together.", "The slab is bare and stoichiometric. A learned potential (PET-OMat) chose its cut and starting positions, from which r²SCAN relaxed it, with its middle held. A reconstruction may have been missed.", "The values leave out spin–orbit coupling.", "The remaining notes are on the crystal's structure and ground state.", "The gap in r²SCAN is typically 20 to 30% too narrow, by our tests."], "caution": "Some of these results are doubtful; see the notes after them.", "structure": {"cell": {"a": 7.337, "b": 3.841, "c": 6.178}, "sites": [["Ta", "2a", 0, 0, 0], ["Ta", "2e", 0.25, 0, 0.4677], ["O", "2b", 0, 0.5, 0], ["O", "2e", 0.25, 0, 0.1238], ["O", "2f", 0.25, 0.5, 0.4335], ["O", "4i", 0.0644, 0, 0.6871]], "relaxed_in": "r²SCAN", "starting_structure": "a calculated one from the Materials Project", "slab": {"atoms": 126, "thickness_A": 16.2, "surface_cell": {"a": 3.84, "b": 25.24, "gamma": 90.0}}}, "values": {"surface_energy_J_per_m2": null, "ionisation_energy_eV": 6.49, "electron_affinity_eV": 3.98, "ionisation_energy_hse06_eV": 7.19, "electron_affinity_hse06_eV": 3.7, "gap_at_face_eV": 1.64, "filled_surface_states_above_valence_top_eV": 0.67, "empty_surface_states_below_conduction_bottom_eV": 0.2, "tensile_surface_stress_averaged_over_directions_N_per_m": 3.9, "outer_atoms_move_out_from_slab_middle_A": {"O": {"least": 0.18, "greatest": 0.35}}}, "measured": ["Measured on Ta2O5 (phase not stated): electron affinity 3.3 eV.", "Measured on Ta2O5 (phase not stated): electron affinity 3.2 eV."], "ground_state": {"method": "r²SCAN", "program": "dft", "energy_above_hull_meV_per_atom": 43, "magnetic_order": "none"}, "notes_on_the_results": {"notes": ["Relaxed in a learned potential, the crystal would itself distort in this face's cell. That may have lowered the surface energy by up to 0.13 J/m², so it isn't given as a value. The slab's free planes may have distorted too, so its other values are less sure.", "Relaxing forms new Ta–O bonds of 1.88 Å in place of severed ones.", "It moves Ta atoms by up to 1.0 Å, so the values are of a face that has rearranged, and may no longer end as it was cut.", "The surface energy isn't converged with thickness: a thinner slab gives 1.23 J/m².", "The surface stress isn't converged with thickness: a thinner slab gives 3.3 N/m.", "The remaining notes are on the crystal's structure and ground state.", "The crystal lies 43 meV per atom above another structure of this formula, one built by analogy with a form of Nb₂O₅, in space group C2/c.", "Another structure of this formula, one from the Materials Project in space group C2/m, lies 29 meV per atom below the crystal."]}, "run_times": {"this_property": ["The learned potential PET-OMat, first guess at the structure, which DFT may not use (14 atoms): 14 s on 4 vCPUs (Intel Xeon).", "The learned potential PET-OMat, screening and relaxations of candidate slabs, 4 runs (at most 128 atoms): from 84 s (1 face) to 10 min (14 faces) on 16 vCPUs, summing to 16 min.", "r²SCAN single point, 19 runs: from 19 s (84 atoms, 4 k-points, cell with vacuum) to 7.5 min (112 atoms, 48 k-points, cell with vacuum) on 16 vCPUs (AMD EPYC), summing to 29 min.", "r²SCAN single point, 4 runs: from 10 s (14 atoms, 60 k-points) to 21 s (28 atoms, 54 k-points) on 4 vCPUs (AMD EPYC), summing to 53 s.", "r²SCAN relaxation in a fixed cell, 8 runs (cell with vacuum): from 42 s (84 atoms, 5 k-points, 8 steps) to 3.2 min (112 atoms, 6 k-points, 16 steps) on 16 vCPUs (AMD EPYC), summing to 14 min.", "r²SCAN single point with band energies, 4 runs (6 k-points, cell with vacuum): from 89 s (126 atoms, bands at 15 k-points) to 3.0 min (168 atoms, bands at 15 k-points) on 16 vCPUs (AMD EPYC), summing to 8.4 min.", "r²SCAN single point with band energies, 2 runs (14 atoms, bands at 1 k-point): 7 s (54 k-points) and 8 s (72 k-points) on 4 vCPUs (AMD EPYC).", "HSE06 single point with band energies (14 atoms, 72 k-points, bands at 1 k-point): 17 s on 16 vCPUs (AMD EPYC).", "HSE06 single point, 3 runs (4 k-points, cell with vacuum): from 88 s (70 atoms) to 6.5 min (112 atoms) on 16 vCPUs (AMD EPYC), summing to 12 min.", "Together these used 21 vCPU-hours.", "These runs were for 5 cuts of its faces together."]}}